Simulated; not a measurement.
{"formula": "Ni2GaSeS2", "space_group": "P1", "property": "band gap and magnetic moments under pressure", "method": {"name": "r²SCAN, from cells of slightly less and more volume with the shape and atoms relaxed, at 0 K", "program": "dft", "known_error": "In our tests of r²SCAN on nine mostly stiff crystals without moments, the gap's dE/d ln V was on average 1.0 eV from the measured one and its dE/dP 7 meV per GPa, though a soft crystal's error per GPa can be many times that, and those tests say nothing of a magnet's slopes."}, "notes": ["The remaining notes are on the crystal's structure and ground state.", "r²SCAN's large moments can open a gap in a chalcogenide or pnictide of Fe, Co or Ni that is really a metal, as FeSe is, though a real gap may also be over twice as wide.", "r²SCAN can choose the wrong magnetic order, or give one to a crystal that really has none."], "caution": "Some of these results are doubtful; see the notes after them.", "values": {"gap_slope_with_pressure_meV_per_GPa": -22.3, "gap_slope_with_log_volume_eV": 1.59, "least_direct_gap_slope_with_log_volume_eV": 0.83, "log_moment_slope_with_log_volume": 0.99, "hydrostatic_bulk_modulus_GPa": 71.3}, "structure": {"cell": {"a": 6.437, "b": 6.474, "c": 6.561, "alpha": 70, "beta": 78.77, "gamma": 60.87}, "sites": [["Ni", "1a", 0, 0, 0], ["Ni", "1a", 0.0487, 0.4553, 0.4809], ["Ni", "1a", 0.3882, 0.3457, 0.9805], ["Ni", "1a", 0.7027, 0.1789, 0.521], ["Ga", "1a", 0.3555, 0.8129, 0.5114], ["Ga", "1a", 0.7179, 0.6359, 0.0114], ["Se", "1a", 0.3542, 0.9644, 0.1161], ["Se", "1a", 0.7189, 0.7741, 0.6145], ["S", "1a", 0.0341, 0.1035, 0.6423], ["S", "1a", 0.0468, 0.6123, 0.119], ["S", "1a", 0.3486, 0.4431, 0.6221], ["S", "1a", 0.6975, 0.2717, 0.1539]], "relaxed_in": "r²SCAN", "starting_structure": "a calculated one from the Open Quantum Materials Database"}, "ground_state": {"method": "r²SCAN", "program": "dft", "energy_above_hull_meV_per_atom": 54, "band_gap_eV": 0.15, "magnetic_order": "antiferromagnetic"}, "notes_on_the_results": {"notes": ["With 1% less and more volume (steps of 0.01 in ln V), and the shape and atoms relaxed, in the same magnetic order, the pressure changes by +0.72 and −0.70 GPa, which is a bulk modulus of 71.3 GPa. Each 1% of volume changes a by 0.42%, b by 0.24% and c by 0.38%, and the angles too.", "The r²SCAN gap changes by −15 meV when squeezed and by +17 meV when stretched, so dE/d ln V is 1.59 eV and dE/dP is −22.3 meV per GPa.", "The least direct gap changes by −7 meV when squeezed and by +10 meV when stretched, so its dE/d ln V is 0.83 eV and its dE/dP is −11.6 meV per GPa.", "The integral of the spin density's size, which is 0.45 μB per atom, changes by −1.03% when squeezed and by +0.95% when stretched, so d ln m/d ln V is 0.99.", "A slope of under 1 eV in the volume is within the method's error, so even its sign is unsure.", "The remaining notes are on the crystal's structure and ground state.", "The crystal's relaxation began in space group Cc with 12 atoms in the primitive cell, and didn't keep that symmetry."]}, "run_times": {"this_property": ["r²SCAN relaxation in a fixed cell, 11 runs (24 atoms, 90 k-points, spin-polarised): from 2.0 min to 5.1 min (both of those: 6 steps) on 16 vCPUs, summing to 35 min.", "r²SCAN single point with band energies, 3 runs (24 atoms, 90 k-points, bands at 194 k-points, spin-polarised): 2.2 to 4.5 min each on 16 vCPUs, summing to 9.7 min.", "Together these used 12 vCPU-hours."]}}